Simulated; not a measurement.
{"formula": "SrCaZn2F8", "space_group": "I-4", "property": "elastic stiffness", "method": {"name": "r²SCAN, from the stresses under strains of about 1% with the atoms relaxed, at 0 K", "program": "dft", "known_error": "In our tests of r²SCAN on semiconductors and insulators without moments, the bulk modulus was typically 6% from the measured one (167 crystals), and the shear modulus 4%, mostly too high (57)."}, "notes": ["The constants are the independent ones, in Voigt's notation, with x along a and y in the plane of a and b.", "The first three moduli are a polycrystal's, as Hill's means of Reuss's and Voigt's bounds, and they give the sound speeds and the Debye temperature. The hydrostatic bulk modulus is a single crystal's, in the limit of zero pressure. The minimum conductivity is Cahill's estimate of what vibrations alone would carry in the same solid fully disordered, at high temperature, and isn't the crystal's.", "An elastically stable crystal can still have unstable vibrations.", "The remaining notes are on the crystal's structure and ground state.", "The gap of a halide in r²SCAN is typically 25 to 35% too narrow, by our tests."], "caution": "Some of these results are doubtful; see the notes after them.", "structure": {"cell": {"a": 5.352, "c": 11.311}, "sites": [["Sr", "2a", 0, 0, 0], ["Ca", "2c", 0, 0.5, 0.25], ["Zn", "2b", 0, 0, 0.5], ["Zn", "2d", 0, 0.5, 0.75], ["F", "8g", 0.1619, 0.258, 0.4096], ["F", "8g", 0.1804, 0.756, 0.8332]], "relaxed_in": "r²SCAN", "starting_structure": "a calculated one from the Alexandria database"}, "values": {"bulk_modulus_GPa": 71.9, "shear_modulus_GPa": 20.3, "young_modulus_GPa": 55.8, "poisson_ratio": 0.37, "elastically_stable": true, "elastic_constants_GPa": {"C11": 115, "C12": 62.1, "C13": 47.6, "C33": 106, "C44": 22.8, "C66": 15.7, "C16": 13.6}, "density_g_per_cm3": 4.21, "hydrostatic_bulk_modulus_GPa": 71.6, "bulk_modulus_bounds_GPa": [71.6, 72.2], "shear_modulus_bounds_GPa": [16.6, 24.1], "universal_anisotropy_index": 2.3, "bulk_over_shear_modulus": 3.53, "young_moduli_along_x_y_z_GPa": [48.0, 48.0, 80.2], "linear_compressibilities_along_x_y_z_per_TPa": [4.1, 4.1, 5.76], "longitudinal_sound_speed_km_per_s": 4.85, "transverse_sound_speed_km_per_s": 2.2, "mean_sound_speed_km_per_s": 2.48, "debye_temperature_K": 310, "minimum_lattice_thermal_conductivity_W_per_m_K": 0.91}, "ground_state": {"method": "r²SCAN", "program": "dft", "energy_above_hull_meV_per_atom": 20, "magnetic_order": "none"}, "notes_on_the_results": {"notes": ["The crystal is so anisotropic that its polycrystal's shear modulus, and what follows from that, is only a rough guide."]}, "run_times": {"this_property": ["r²SCAN relaxation in a fixed cell for the elastic constants, 5 runs (12 atoms, 128 k-points): from 8 s (1 step) to 22 s (5 steps) on 16 vCPUs (AMD EPYC), summing to 75 s."]}}